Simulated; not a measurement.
{"formula": "TaW7", "space_group": "Im-3m", "property": "orbital make-up of the electronic states", "method": {"name": "r²SCAN, with Löwdin's projections of the states", "program": "our DFT code", "known_error": "In our tests on 61 crystals, our DFT code and VASP agreed within 0.05 eV on a centre and 1 point on a share nine times in ten, but another choice of orbitals often changes a share by 10 to 60% of itself, and typically moves a centre by 0.1 eV, or by 0.3 for an early metal's d and 0.7 for a metal's p."}, "notes": ["Our DFT code projects the states on free atoms' orbitals, made orthogonal by Löwdin's method, and our own script averages over energy, so counts and shares are approximate.", "A shell's centre is the mean energy of the middle 80% of its filled states, over all its element's atoms, and its marks are the means around their 10% and 90% points. Its count includes its share of the bonds, so a formally empty shell has one too.", "Energies are from the Fermi level, and states are counted down to −17 eV. A shell may have gaps between its marks, so its centre is a mean and needn't be a level. Weight in a distant band can pull a mark far out, and the centre too.", "Densities of states are of both spins, and are converged to about 5%, except beside narrow peaks and in dips. Those at the Fermi level are averaged over about 0.1 eV, so beside a steep edge they take in its tail.", "The rest of the states lies in shells that aren't named, such as most elements' outer s, or in no orbital, as between the atoms. Most metals' empty p shells aren't projected on, so their neighbours' counts and shares take in part of that weight.", "These states are calculated without spin–orbit coupling, which would split Ta 5d and W 5d."], "structure": {"cell": {"a": 6.361}, "sites": [["Ta", "2a", 0, 0, 0], ["W", "6b", 0, 0.5, 0.5], ["W", "8c", 0.25, 0.25, 0.25]], "relaxed_in": "r²SCAN", "starting_structure": "an ordered model of a disordered alloy, made by putting other elements into a structure from the Materials Project or the Crystallography Open Database and relaxing it with the learned potential PET-OMat"}, "values": {"filled_shells": {"Ta 5d": {"electrons_per_atom": 4.0, "centre_eV": -2.8, "lower_mark_eV": -5.2, "upper_mark_eV": -1.0}, "W 5d": {"electrons_per_atom": 4.9, "centre_eV": -2.97, "lower_mark_eV": -5.2, "upper_mark_eV": -1.2}}, "states_at_the_fermi_level_per_eV_per_atom": 0.36, "mean_states_per_eV_per_atom_in_ranges_from_the_fermi_level": {"−1.5 to 0 eV": 0.63, "−0.3 to 0 eV": 0.35, "0 to 0.3 eV": 0.36, "0 to 1.5 eV": 0.54}, "shares_at_the_fermi_level_percent": {"W 5d": 72, "Ta 5d": 8, "the rest": 20}, "states_at_the_fermi_level_per_eV_per_atom_of_its_element": {"Ta 5d": 0.23, "W 5d": 0.3}}, "ground_state": {"method": "r²SCAN", "program": "our DFT code", "energy_above_hull_meV_per_atom": 2, "magnetic_order": "none"}, "notes_on_the_results": {"notes": ["Within 1.5 eV of the Fermi level the density of states, per eV and atom and averaged over about 0.1 eV, is highest (1.23) at the lower end of that range. Within 1.5 eV of the Fermi level it is lowest (0.29) at −0.35 eV."]}, "run_times": {"this_property": ["Our DFT code, r²SCAN single point with density of states (8 atoms, 8×8×8 k-mesh, 15×15×15 k-mesh for the density of states): 18 s on 4 vCPUs (AMD EPYC)."]}}